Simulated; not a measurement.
{"formula": "HfTi2Mn9", "space_group": "C2/m", "property": "electric field gradients and quadrupole couplings", "method": {"name": "r²SCAN", "program": "dft", "known_error": "In our tests on 74 crystals, none a known magnet or with a U, 83 quadrupole couplings lay typically 10% from the measured ones, but small ones can be far off, and in four salts with nearly degenerate d orbitals Fe's Mössbauer splittings were mostly 1.6 to 3 times too large."}, "notes": ["The gradients are for atoms at rest. Vzz is the tensor's principal value of largest size. A coupling is the size of eQVzz/h, for the isotope's tabulated quadrupole moment Q (Stone, IAEA, INDC(NDS)-0833, 2021). A site's number counts its element's sites in the structure's order.", "Spin–orbit coupling is left out, which can move the gradients at and beside Hf. In our tests it moved some heavy elements' by next to nothing, and Bi's in Bi₂Se₃ by over half.", "The gradients are those of the magnetic state, whose order, uneven filling of the orbitals or slight distortion can give a site a gradient or an asymmetry that the structure's symmetry forbids. Where it makes a site's atoms differ, the largest is given. An NQR line leaves out the hyperfine field of that order, which would split it.", "The remaining notes are on the crystal's structure and ground state.", "r²SCAN can give a metal moments that are too large, or that the real one lacks, and can choose the wrong order.", "r²SCAN's large moments on Mn made several metals' volumes over 5% too large in our tests."], "caution": "Some of these results are doubtful; see the notes after them.", "values": {"sites": {"Hf": {"Vzz_1e21_V_per_m2": -7.32, "asymmetry": 0.71, "isotope": "177Hf", "quadrupole_coupling_size_MHz": 597, "highest_NQR_line_MHz": 121}, "Ti": {"Vzz_1e21_V_per_m2": -1.16, "asymmetry": 0.43, "isotope": "49Ti", "quadrupole_coupling_size_MHz": 6.94, "highest_NQR_line_MHz": 1.46}, "Mn1": {"Vzz_1e21_V_per_m2": -3.67, "asymmetry": 0.2, "Vzz_axis": "at 28° to its shortest bond (to Mn)", "isotope": "55Mn", "quadrupole_coupling_size_MHz": 29.3, "highest_NQR_line_MHz": 8.71}, "Mn2": {"Vzz_1e21_V_per_m2": -3.02, "asymmetry": 0.17, "Vzz_axis": "at 38° to its shortest bond (to Mn)", "isotope": "55Mn", "quadrupole_coupling_size_MHz": 24.1, "highest_NQR_line_MHz": 7.18}, "Mn3": {"Vzz_1e21_V_per_m2": -2.58, "asymmetry": 0.35, "Vzz_axis": "along a", "isotope": "55Mn", "quadrupole_coupling_size_MHz": 20.6, "highest_NQR_line_MHz": 6.04}, "Mn4": {"Vzz_1e21_V_per_m2": 2.42, "asymmetry": 0.47, "Vzz_axis": "at 66° to its shortest bond (to Mn)", "isotope": "55Mn", "quadrupole_coupling_size_MHz": 19.3, "highest_NQR_line_MHz": 5.57}}}, "structure": {"cell": {"a": 8.649, "b": 5.058, "c": 8.54, "beta": 110.79}, "sites": [["Hf", "2a", 0, 0, 0], ["Ti", "4i", 0.1277, 0, 0.4229], ["Mn", "2d", 0, 0.5, 0.5], ["Mn", "4i", 0.3341, 0, 0.0104], ["Mn", "4i", 0.4084, 0, 0.7348], ["Mn", "8j", 0.1737, 0.2469, 0.7426]], "relaxed_in": "r²SCAN", "starting_structure": "a calculated one from the Alexandria database"}, "ground_state": {"method": "r²SCAN", "program": "dft", "energy_above_hull_meV_per_atom": 83, "magnetic_order": "antiferromagnetic"}, "notes_on_the_results": {"notes": ["By Löwdin's projections, Mn1's d orbitals hold 5.76 electrons, and dxy + dx²−y² − (dxz + dyz)/2 − dz² is −0.09, with z along the axis of Vzz; Mn2's d orbitals hold 5.68 electrons, and dxy + dx²−y² − (dxz + dyz)/2 − dz² is +0.01, with z along the axis of Vzz; Mn3's d orbitals hold 5.72 electrons, and dxy + dx²−y² − (dxz + dyz)/2 − dz² is −0.04, with z along the axis of Vzz. These counts move charge from anions to cations, so they compare only between sites with like neighbours, and to about 0.03 electron. A positive imbalance makes Vzz more positive, but uneven p orbitals, which aren't counted, often outweigh it.", "At Hf and Ti, a coarser mesh of k-points may change the gradient by up to a quarter, or by 0.04 × 10²¹ V/m² where it is small.", "The remaining notes are on the crystal's structure and ground state.", "The crystal's relaxation began in space group R-3m with 12 atoms in the primitive cell, and didn't keep that symmetry."]}, "run_times": {"this_property": ["r²SCAN single point with electric field gradients, 2 runs (24 atoms, spin-polarised): 94 s (270 k-points) and 3.2 min (588 k-points) on 16 vCPUs.", "r²SCAN single point (24 atoms, 270 k-points, spin-polarised): 2.3 min on 16 vCPUs (AMD EPYC).", "Together these used 1.9 vCPU-hours."]}}